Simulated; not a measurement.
{"material": "amorphous SiO₂/largely crystalline HfO₂ with an oxide layer of 75% V and 25% Mg", "family": "dipole layers between amorphous silica and largely crystalline hafnia", "design": {"dopant": "Mg", "codopant": "V", "share": 75}, "added_cations_1e14_per_cm2": {"Mg": 1.81, "V": 5.44}, "method": "Learned potentials made this structure. NEP89 quenched the two films, and PET-MAD relaxed them, and then, with every mass set to 25 u, melted the middle of the stack at 5000 K, held it at 3200 K for 4.5 ps, cooled it to 1400 K in 9 ps and then to 100 K, and relaxed it. r²SCAN at 500 eV (PAW, Γ point, dipole correction) then relaxed it for up to 12 steps, towards 0.12 eV/Å. Atoms tagged 0 stayed where the potentials put them, and those tagged 2 moved as one body. The undoped stacks' and crystalline oxides' values were calculated beforehand in the DFT code, with the same PAW files. A threshold shift is the vacuum step of a blank, which is the same stack with a layer of HfO₂, less this stack's.", "check_against_measurements": "This method missed its check: for six elements, differences between mean shifts were 0.32 V off, where 0.25 was allowed and predicting no change gives 0.44. That supports a large change's direction, and not its size. The other quantities are unchecked. No measured shift was compared for V.", "limits": "There is no silicon channel, gate metal or fixed charge, and the layer was put at the interface by hand. The potentials have no explicit long-range electrostatics. PET-MAD's energies favour large dipoles more than r²SCAN's do, so it probably exaggerates differences between layers. The slab's free faces can set its gap. The melt's height is fixed by an assumed volume for each oxide, which the added thickness mostly repeats.", "note": "This is one small glass. Its step scatters from glass to glass by 0.6 to 1.2 V, depending on the layer, so only the mean of many is a prediction. A state's shares are as the DFT code divides it among the atoms, and another division would give other shares.", "zero_of_the_shifts": "The blank only adds HfO₂ to HfO₂, which should shift nothing, yet its vacuum step lies 0.26 ± 0.05 V from that of the stack with no layer, for an unknown cause. So the zero of these shifts is unsure by about that much, and those from the blank were mostly more negative than the measured ones. This layer's mean shift is negative from the blank and positive from the stack with no layer, so the calculation doesn't show which way it moves a threshold.", "threshold_shift_of_all_cells_V": {"mean": -0.154, "standard_error": 0.07, "cells": 122, "mean_from_the_stack_with_no_layer": 0.121}, "r2SCAN": {"vacuum_step_hafnia_less_silica_eV": -1.23, "slab_gap_eV": 1.221, "highest_filled_state_shares": {"O": 0.94, "Si": 0.03, "Hf": 0.0, "V": 0.01, "Mg": 0.01}, "lowest_empty_state_shares": {"O": 0.28, "Si": 0.02, "Hf": 0.0, "V": 0.7, "Mg": 0.0}, "threshold_shift_V": 0.139, "largest_force_left_eV_per_angstrom": 0.084, "dopants": {"Mg": {"effective_coordination_number": 3.85, "oxygen_bond_angstrom": 1.94, "share_of_its_oxygens_on_Si": 0.25, "share_of_its_oxygens_on_Hf": 0.5}, "V": {"effective_coordination_number": 3.97, "oxygen_bond_angstrom": 1.728, "share_of_its_oxygens_on_Si": 0.4, "share_of_its_oxygens_on_Hf": 0.48}}, "Si_O_Si_bridges": 42, "oxygens_on_one_Si": 12, "O_O_bonds": 0}, "structure_from_the_learned_potentials": {"cell_angstrom": [10.5, 10.5, 30.0], "elements": "O O O Si O O Si Si O O O O O O Si O O Si Si O O O Si O O Si Si Si Si O O O Si Si O O O O O O O O O Si O Si O O O O O O Si Si Si O Si O Si O Si O O Si O Si Si O O O O O O O Hf Hf O O O Hf O O O Hf O Hf Hf O O O O Hf O Hf O O Hf O Hf O Hf O O Hf O Hf O O O O O O Hf O O O O Hf Hf Hf O O O O O Hf O Hf O O O Hf Hf Hf O O Hf O Hf O O O O O O O V Mg O O V O O O O O V O V O O O Mg V O V O O O", "tags": "0101010001001100011110011111000000101000011100110011001110000000111100112121111221111222211111112111122221221222211122112221111212112112212211211111111111111111111111111", "positions_angstrom": [[1.491, 1.993, 8.987], [2.2, 4.126, 10.415], [9.067, 2.102, 5.481], [5.871, 7.661, 11.698], [9.126, 8.83, 7.639], [2.39, 7.493, 13.044], [10.117, 4.784, 8.363], [3.852, 3.66, 6.65], [1.049, 8.034, 7.705], [2.987, 8.011, 10.573], [8.272, 7.332, 5.638], [5.706, 0.946, 8.208], [7.406, 2.368, 9.58], [0.278, 10.277, 8.597], [5.2, 6.271, 7.264], [8.322, 10.027, 5.443], [3.523, 3.583, 8.21], [0.475, 0.943, 9.662], [1.005, 7.784, 13.88], [9.538, 3.677, 14.279], [9.058, 10.23, 11.813], [2.605, 4.09, 5.738], [10.39, 8.672, 8.641], [0.938, 0.048, 10.972], [0.213, 8.674, 12.808], [5.868, 0.902, 13.913], [7.528, 9.869, 11.641], [8.712, 3.049, 10.349], [1.323, 4.971, 6.112], [8.034, 4.657, 5.835], [4.728, 7.453, 6.259], [4.507, 6.543, 8.712], [7.152, 0.854, 8.959], [3.943, 8.838, 6.554], [5.476, 8.18, 10.203], [4.949, 4.838, 6.56], [9.605, 4.425, 9.86], [9.481, 3.463, 7.659], [6.614, 1.457, 5.762], [8.233, 0.871, 7.74], [0.058, 4.29, 5.373], [7.135, 10.251, 10.117], [0.888, 4.832, 12.697], [4.092, 7.951, 9.371], [1.112, 4.947, 7.74], [1.286, 8.006, 6.093], [9.768, 1.821, 10.181], [3.602, 1.905, 10.509], [4.82, 10.1, 6.128], [6.773, 6.34, 7.526], [8.242, 3.342, 11.805], [10.187, 8.31, 10.205], [9.26, 3.594, 6.042], [5.319, 1.043, 6.618], [2.734, 2.923, 9.454], [4.769, 1.736, 12.986], [2.078, 4.043, 12.033], [9.29, 6.03, 7.723], [9.034, 8.709, 6.014], [0.013, 8.662, 5.365], [8.076, 6.075, 6.642], [2.578, 8.879, 5.704], [1.52, 6.485, 5.615], [8.101, 0.973, 6.117], [5.702, 8.628, 19.023], [3.252, 8.486, 12.122], [10.386, 9.404, 11.447], [3.098, 10.13, 12.133], [3.565, 8.89, 8.134], [4.25, 2.17, 6.222], [5.744, 6.123, 12.16], [6.685, 0.11, 12.796], [6.926, 5.403, 23.929], [7.36, 4.364, 20.692], [4.214, 5.64, 24.029], [0.18, 8.528, 19.716], [1.894, 3.798, 17.925], [10.114, 4.971, 16.363], [2.22, 6.26, 17.144], [4.331, 1.737, 24.068], [8.238, 0.288, 24.071], [8.074, 7.87, 16.849], [4.047, 1.262, 18.521], [9.715, 1.226, 20.2], [2.576, 0.953, 14.257], [6.996, 7.33, 23.242], [1.432, 3.596, 22.46], [5.293, 7.353, 24.462], [0.012, 3.52, 24.048], [9.026, 9.979, 19.28], [0.634, 10.299, 20.616], [6.29, 4.377, 18.86], [5.201, 3.491, 20.303], [4.6, 1.656, 20.319], [8.312, 1.376, 21.659], [8.896, 2.31, 16.834], [9.589, 9.11, 23.864], [2.06, 9.13, 18.868], [2.258, 5.455, 19.272], [8.362, 4.839, 18.32], [3.15, 4.524, 16.428], [8.055, 8.088, 24.635], [8.342, 6.213, 22.098], [9.205, 5.14, 23.623], [5.722, 1.986, 22.635], [2.175, 0.623, 18.807], [2.745, 2.146, 22.987], [4.925, 5.427, 22.214], [9.625, 3.24, 19.836], [2.36, 5.052, 23.466], [3.009, 0.029, 24.228], [8.514, 9.043, 22.154], [6.416, 3.908, 22.481], [8.897, 7.301, 19.444], [3.31, 9.401, 21.935], [2.241, 4.223, 20.742], [10.288, 6.8, 24.108], [4.204, 8.966, 23.698], [9.364, 6.485, 17.433], [7.578, 8.956, 18.365], [4.662, 3.687, 24.543], [5.522, 0.047, 24.189], [8.05, 3.327, 23.527], [5.871, 0.223, 20.673], [0.226, 7.988, 17.729], [9.097, 5.334, 20.353], [6.4, 6.345, 18.412], [9.416, 1.832, 23.405], [6.414, 2.844, 17.512], [0.237, 0.382, 24.016], [1.204, 7.056, 20.667], [2.146, 8.267, 16.954], [6.858, 0.147, 22.563], [10.343, 3.546, 17.94], [3.736, 7.026, 19.663], [2.908, 7.38, 23.924], [1.718, 0.25, 22.495], [2.719, 1.154, 20.704], [1.324, 6.857, 22.717], [5.829, 8.801, 22.295], [0.329, 1.899, 21.891], [10.462, 5.051, 21.972], [0.866, 8.826, 22.831], [4.234, 7.858, 16.981], [3.776, 2.582, 16.019], [4.196, 5.617, 14.913], [3.457, 0.95, 15.61], [7.807, 3.28, 13.559], [0.206, 5.422, 18.933], [6.044, 4.089, 13.862], [4.859, 7.143, 18.372], [1.672, 4.051, 15.082], [4.768, 8.378, 12.656], [7.221, 0.199, 17.276], [6.993, 1.779, 14.756], [0.075, 6.562, 14.375], [7.357, 1.748, 16.611], [0.441, 1.558, 18.461], [3.28, 1.343, 12.157], [7.339, 8.278, 11.911], [1.932, 2.415, 12.353], [3.583, 4.385, 12.574], [4.718, 8.984, 20.666], [4.892, 5.149, 13.431], [4.327, 5.033, 18.11], [0.256, 4.754, 14.468], [2.568, 10.478, 16.768], [5.005, 0.165, 15.066], [1.448, 8.61, 15.17]]}, "structure_after_r2SCAN": {"cell_angstrom": [10.5, 10.5, 30.0], "elements": "O O O Si O O Si Si O O O O O O Si O O Si Si O O O Si O O Si Si Si Si O O O Si Si O O O O O O O O O Si O Si O O O O O O Si Si Si O Si O Si O Si O O Si O Si Si O O O O O O O Hf Hf O O O Hf O O O Hf O Hf Hf O O O O Hf O Hf O O Hf O Hf O Hf O O Hf O Hf O O O O O O Hf O O O O Hf Hf Hf O O O O O Hf O Hf O O O Hf Hf Hf O O Hf O Hf O O O O O O O V Mg O O V O O O O O V O V O O O Mg V O V O O O", "tags": "0101010001001100011110011111000000101000011100110011001110000000111100112121111221111222211111112111122221221222211122112221111212112112212211211111111111111111111111111", "positions_angstrom": [[1.491, 1.993, 8.987], [2.228, 4.163, 10.401], [9.067, 2.102, 5.481], [6.028, 7.756, 11.577], [9.126, 8.83, 7.639], [2.658, 7.678, 13.132], [10.117, 4.784, 8.363], [3.852, 3.66, 6.65], [1.049, 8.034, 7.705], [3.123, 8.105, 10.611], [8.272, 7.332, 5.638], [5.706, 0.946, 8.208], [7.412, 2.394, 9.54], [0.271, 10.276, 8.587], [5.2, 6.271, 7.264], [8.322, 10.027, 5.443], [3.523, 3.583, 8.21], [0.496, 0.933, 9.652], [1.263, 7.989, 13.927], [9.817, 3.879, 14.24], [9.218, 10.254, 11.81], [2.605, 4.09, 5.738], [10.39, 8.672, 8.641], [1.054, 0.059, 10.927], [0.407, 8.706, 12.781], [6.148, 1.069, 13.929], [7.682, 9.938, 11.673], [8.728, 3.023, 10.326], [1.323, 4.971, 6.112], [8.034, 4.657, 5.835], [4.728, 7.453, 6.259], [4.507, 6.543, 8.712], [7.152, 0.854, 8.959], [3.943, 8.838, 6.554], [5.6, 8.22, 10.076], [4.949, 4.838, 6.56], [9.62, 4.41, 9.861], [9.481, 3.463, 7.659], [6.614, 1.457, 5.762], [8.233, 0.871, 7.74], [0.058, 4.29, 5.373], [7.187, 10.332, 10.182], [1.173, 5.069, 12.725], [4.155, 7.977, 9.356], [1.112, 4.947, 7.74], [1.286, 8.006, 6.093], [9.768, 1.786, 10.157], [3.66, 1.981, 10.521], [4.82, 10.1, 6.128], [6.773, 6.34, 7.526], [8.283, 3.262, 11.8], [10.262, 8.307, 10.21], [9.26, 3.594, 6.042], [5.319, 1.043, 6.618], [2.737, 2.93, 9.462], [5.051, 1.829, 12.922], [2.257, 4.16, 12.023], [9.29, 6.03, 7.723], [9.034, 8.709, 6.014], [0.013, 8.662, 5.365], [8.076, 6.075, 6.642], [2.578, 8.879, 5.704], [1.52, 6.485, 5.615], [8.101, 0.973, 6.117], [6.003, 8.95, 18.972], [3.448, 8.641, 12.124], [10.525, 9.413, 11.428], [3.225, 10.274, 12.158], [3.565, 8.89, 8.134], [4.25, 2.17, 6.222], [5.885, 6.222, 12.042], [6.931, 0.134, 12.91], [7.299, 5.712, 23.9], [7.704, 4.683, 20.657], [4.587, 5.95, 24.0], [0.526, 8.836, 19.687], [2.244, 4.097, 17.915], [10.404, 5.152, 16.345], [2.522, 6.548, 17.051], [4.704, 2.047, 24.039], [8.611, 0.598, 24.042], [8.437, 8.137, 16.833], [4.394, 1.494, 18.478], [10.066, 1.512, 20.175], [2.92, 1.184, 14.238], [7.368, 7.64, 23.213], [1.805, 3.906, 22.43], [5.665, 7.662, 24.432], [0.385, 3.83, 24.019], [9.379, 10.258, 19.252], [1.021, 10.608, 20.563], [6.658, 4.697, 18.806], [5.544, 3.8, 20.207], [4.975, 1.959, 20.25], [8.681, 1.683, 21.637], [9.237, 2.525, 16.818], [9.961, 9.42, 23.835], [2.414, 9.397, 18.841], [2.564, 5.769, 19.244], [8.695, 5.134, 18.28], [3.456, 4.807, 16.407], [8.427, 8.398, 24.606], [8.714, 6.522, 22.068], [9.577, 5.449, 23.593], [6.094, 2.296, 22.606], [2.516, 0.892, 18.82], [3.118, 2.456, 22.957], [5.297, 5.737, 22.185], [9.944, 3.523, 19.805], [2.733, 5.362, 23.436], [3.382, 0.339, 24.199], [8.886, 9.353, 22.124], [6.789, 4.218, 22.451], [9.241, 7.594, 19.4], [3.676, 9.7, 21.902], [2.594, 4.545, 20.707], [10.66, 7.109, 24.079], [4.576, 9.276, 23.669], [9.735, 6.75, 17.372], [7.933, 9.155, 18.391], [5.034, 3.997, 24.514], [5.895, 0.357, 24.159], [8.422, 3.637, 23.498], [6.257, 0.539, 20.63], [0.58, 8.254, 17.718], [9.446, 5.636, 20.33], [6.762, 6.7, 18.487], [9.788, 2.141, 23.376], [6.77, 3.102, 17.5], [0.609, 0.692, 23.986], [1.53, 7.344, 20.624], [2.459, 8.563, 16.916], [7.231, 0.457, 22.533], [10.674, 3.796, 17.922], [4.059, 7.283, 19.622], [3.28, 7.69, 23.895], [2.09, 0.56, 22.466], [3.106, 1.465, 20.684], [1.697, 7.167, 22.688], [6.202, 9.111, 22.266], [0.699, 2.207, 21.852], [10.822, 5.345, 21.938], [1.239, 9.136, 22.802], [4.545, 8.131, 16.944], [4.096, 2.859, 15.986], [4.43, 5.816, 14.782], [3.762, 1.224, 15.63], [8.071, 3.462, 13.576], [0.532, 5.701, 18.885], [6.286, 4.256, 13.821], [5.182, 7.434, 18.344], [1.945, 4.215, 15.098], [4.993, 8.544, 12.548], [7.555, 0.442, 17.293], [7.275, 1.972, 14.749], [0.39, 6.764, 14.506], [7.69, 1.974, 16.611], [0.801, 1.852, 18.454], [3.467, 1.484, 12.224], [7.499, 8.333, 11.826], [2.094, 2.552, 12.416], [3.805, 4.446, 12.482], [5.099, 9.332, 20.642], [5.099, 5.255, 13.335], [4.713, 5.371, 17.988], [0.544, 4.94, 14.494], [2.826, 10.78, 16.754], [5.283, 0.403, 15.127], [1.684, 8.92, 15.153]]}, "run_times": ["melt and quench of 2 cells with the learned potential PET-MAD, 64 runs (169 atoms): 4,422 to 5,879 s each on 4 vCPUs (AMD EPYC).", "r²SCAN relaxation, 128 runs (169 atoms): 109 to 1,428 s each on 16 vCPUs (AMD EPYC, Intel Xeon).", "HSE06 single point, 4 runs (169 atoms): 686 to 1,022 s each on 16 vCPUs (AMD EPYC)."]}